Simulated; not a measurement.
{"film": "amorphous In–Ga–Zn oxide (In:Ga:Zn = 3:1:2)", "defect": "one added H", "method": "Plane-wave PAW DFT in VASP 6.6.1, with the potentials In_d, Ga_d_GW, Zn, O and H, at 450 eV, in a periodic amorphous cell of about 72 metal atoms, made self-consistent at the one k-point (¼, ¼, ¼). Each run begins with a rough one in PBEsol, which in a charged cell gives a BRMIX warning, as it starts from neutral atoms. Every run is a single point at a structure that r²SCAN relaxed in our DFT code, in a cell that a learned potential had quenched. A defect's structure is a minimum from a search about one site. It needn't be the lowest there, nor its charge the stable one. The cell has one defect for about 100 O, and a uniform background cancels any charge. Its O are matched to the perfect film's by the least movement, which also names any vacant site, and a distance from the defect is from the nearest of that site and its H. The O K edge is the absorption of X-rays by one O's 1s electron, in the dipole approximation, as the mean of three polarisations. The cell is made self-consistent, without spin, with a whole 1s electron or half of one taken from that O and from the cell, in the meta-GGA r²SCAN or LAK. With that density held, the empty levels are found at four special k-points. A line's energy is its level, plus the cost in total energy of the whole hole in the same functional, plus one constant for each method, which puts crystalline ZnO's highest peak at 537.6 eV, the median of seven published spectra, which span 1.1 eV. Lines are Gaussians, 1 eV wide at half height, and there are no vibrations or excitations of a second electron. Everything is for 528 to 548 eV. The edge is where the cross-section first reaches 0.25 Mb, the mean energy is weighted by it, and a peak is a maximum that stands out by 3% of the highest. An initial-state shift is the depth of r²SCAN's 1s level with no hole, less the mean in the perfect cell. For that, the levels of the half of the atoms that lie furthest from the defect are aligned with the perfect cell's. The O is the hydroxyl's, or at a vacancy the one within 4 Å whose level the vacancy changes most, up or down. It's compared with the O at the same site of the perfect film. A film's spectrum would be the mean over all its O. The initial-state shifts aren't corrected for the charged defect's periodic images or background. In, Ga and Zn count as bonded to O within 2.65, 2.35 and 2.5 Å, and to H within 2.45, 2.2 and 2.25, and H to O within 1.3.", "film's_making": "The film is modelled by 7 cubic, periodic and stoichiometric cells of 168 atoms, with no surface and no hydrogen of their own. A learned potential cooled each from a melt, at 10 K/ps from 1,900 to 700 K, at no pressure. 1 more of this film's cells was dropped for beginning to crystallise. r²SCAN relaxed the cells to zero pressure, though a cube keeps a shear stress of about 1 GPa, and aged them: it put a vacancy (neutral, and +2) or a proton at each O, or a hydride beside each metal atom, relaxed, undid that and relaxed again, and kept any form that was over 0.04 eV lower with no O–O or metal–metal bond. A wider search can still find lower ones. A sputtered or ALD film isn't made so, and its structure may differ.", "known_errors": "At three sites in r²SCAN with a whole hole, a 3×3×3 mesh in place of the four k-points changed the cross-section by 1% on average, and moved the edge and peaks by at most 0.1 eV, though a faint peak can come or go. No larger cell was tried, and no second code has repeated a spectrum.", "lab_check": "Six measured peaks of crystalline β-Ga₂O₃, In₂O₃ and Mg(OH)₂ were compared with our nearest ones. On the scale that we had fixed beforehand, from the highest peaks of ZnO and MgO, r²SCAN's with a whole hole were 1.0 eV off on average, or 30% of the peaks' spacing, which misses our bar of 15%. That matched different peaks of MgO, so after seeing the spectra we set the scale here on ZnO alone. On it the miss is 0.5 eV (15%) with a whole hole in either functional, which is no fresh test. Half a hole does as well on the oxides, but gives no separate first peak in the hydroxide. The heights weren't checked, and we found no measured spectrum of a film like these or of a defect.", "series": "O K edges: added H atoms in amorphous In–Ga–Zn oxide (In:Ga:Zn = 3:1:2)", "cell": {"name": "cell 6, site 94", "atoms_with_no_defect": "In36 Ga12 Zn24 O96", "side_Å": 12.86, "film's_density_g/cm³": 6.19}, "charge": "+1", "hydrogen_is": "a hydroxyl", "atoms_within_4_Å_of_the_defect_or_described_below,_by_their_numbers_in_this_cell,_xyz_in_Å": "H 168: 0.00 0.00 0.00; O 113: -0.40 -0.59 -0.67; O 80: 1.11 1.12 1.46; Zn 52: 0.03 -2.41 0.31; In 24: -2.05 0.68 -1.28; O 111: -0.59 2.32 -0.91; O 138: 2.55 0.11 -0.92; Zn 54: 1.31 1.88 -1.50; Ga 41: 2.63 0.28 0.89; In 13: 1.25 -1.03 -2.27; O 132: 0.26 -1.89 2.10; Zn 68: -0.13 1.32 2.95; O 151: 1.66 -2.70 -0.69; O 94: -2.60 -1.07 1.79; O 128: 1.13 0.97 -3.18; O 155: -3.15 1.51 0.38; Zn 69: -3.11 -1.97 0.09; O 137: 3.07 -1.32 1.64; Ga 46: -1.24 -1.67 3.09; O 98: -1.69 -3.36 -0.05; In 17: 1.58 3.18 1.52; O 96: 2.38 3.08 -0.42; O 116: -1.81 1.36 -3.22; In 14: -2.02 3.34 0.58; O 135: -1.67 2.59 2.49; O 140: -1.40 0.18 3.73", "O": "atom 113", "is": "a hydroxyl's O", "neighbours_(and_how_many_O_each_metal_has)": "Zn at 2.11 Å (4 O), In at 2.17 Å (5 O), In at 2.34 Å (6 O); H at 0.980 Å", "from_the_defect_Å": 0.98, "in_the_perfect_film": "Zn at 1.92 Å (4 O), In at 2.03 Å (5 O), In at 2.11 Å (6 O)", "moved_from_there_Å": 0.34, "initial-state_shift_in_r²SCAN_eV": 1.34, "of_which_the_change_from_the_perfect_film_eV": 1.85, "absorption_in_the_perfect_film": {"cross-section_in_Mb_at_every_0.5_eV_from_528_eV": {"r²SCAN, whole hole": "0.00 0.00 0.00 0.00 0.02 0.05 0.13 0.26 0.44 0.58 0.71 0.84 0.82 0.74 0.72 0.75 0.89 0.90 0.83 0.78 0.72 0.61 0.50 0.46 0.44 0.44 0.42 0.38 0.36 0.36 0.34 0.32 0.31 0.30 0.31 0.32 0.32 0.33 0.32 0.30 0.32", "r²SCAN, half a hole": "0.00 0.00 0.00 0.02 0.05 0.09 0.16 0.29 0.41 0.57 0.77 0.82 0.77 0.75 0.78 0.90 0.98 0.98 1.01 1.03 0.98 0.81 0.67 0.61 0.61 0.60 0.52 0.46 0.46 0.43 0.40 0.39 0.37 0.36 0.36 0.36 0.38 0.36 0.32 0.32 0.35", "LAK, whole hole": "0.00 0.00 0.00 0.00 0.02 0.06 0.14 0.27 0.43 0.56 0.71 0.87 0.85 0.76 0.72 0.75 0.87 0.86 0.79 0.74 0.68 0.58 0.48 0.44 0.42 0.41 0.40 0.38 0.36 0.35 0.33 0.30 0.29 0.28 0.29 0.31 0.32 0.33 0.32 0.30 0.33"}, "peaks_in_eV_(and_Mb)": {"r²SCAN, whole hole": "533.6 (0.85), 536.2 (0.92), 546.5 (0.34)", "r²SCAN, half a hole": "533.3 (0.83), 537.5 (1.03)", "LAK, whole hole": "533.7 (0.88), 536.2 (0.89), 546.5 (0.33)"}, "edge_eV": {"r²SCAN, whole hole": 531.46, "r²SCAN, half a hole": 531.34, "LAK, whole hole": 531.43}, "mean_energy_eV": {"r²SCAN, whole hole": 538.17, "r²SCAN, half a hole": 538.34, "LAK, whole hole": 538.12}}, "absorption_with_the_defect": {"cross-section_in_Mb_at_every_0.5_eV_from_528_eV": {"r²SCAN, whole hole": "0.00 0.00 0.00 0.00 0.00 0.00 0.00 0.00 0.01 0.03 0.09 0.19 0.37 0.60 0.90 1.35 1.48 1.19 1.04 1.14 1.37 1.32 1.03 0.79 0.64 0.57 0.48 0.38 0.35 0.36 0.37 0.36 0.31 0.25 0.23 0.21 0.22 0.23 0.24 0.27 0.30", "r²SCAN, half a hole": "0.00 0.00 0.00 0.00 0.00 0.00 0.00 0.00 0.02 0.05 0.10 0.21 0.36 0.49 0.65 0.81 0.84 0.86 0.94 1.14 1.39 1.51 1.58 1.39 1.17 0.99 0.75 0.60 0.55 0.54 0.52 0.45 0.38 0.32 0.29 0.27 0.26 0.26 0.27 0.30 0.34", "LAK, whole hole": "0.00 0.00 0.00 0.00 0.00 0.00 0.00 0.00 0.01 0.03 0.08 0.18 0.34 0.58 0.92 1.42 1.58 1.22 0.99 1.09 1.28 1.26 1.01 0.76 0.61 0.54 0.48 0.38 0.34 0.35 0.36 0.36 0.33 0.26 0.23 0.21 0.20 0.21 0.22 0.25 0.29"}, "peaks_in_eV_(and_Mb)": {"r²SCAN, whole hole": "535.8 (1.51), 538.2 (1.39)", "r²SCAN, half a hole": "538.9 (1.58)", "LAK, whole hole": "535.8 (1.61), 538.2 (1.31)"}, "edge_eV": {"r²SCAN, whole hole": 533.69, "r²SCAN, half a hole": 533.64, "LAK, whole hole": 533.76}, "mean_energy_eV": {"r²SCAN, whole hole": 538.77, "r²SCAN, half a hole": 539.45, "LAK, whole hole": 538.74}}, "change_from_the_perfect_film_eV": {"edge": {"r²SCAN, whole hole": 2.23, "r²SCAN, half a hole": 2.3, "LAK, whole hole": 2.34}, "mean energy": {"r²SCAN, whole hole": 0.6, "r²SCAN, half a hole": 1.11, "LAK, whole hole": 0.61}}, "run_times": ["r²SCAN ground state, with core levels and field gradients, in VASP, 2 runs (168 to 169 atoms): 481 to 914 s each on 16 vCPUs (AMD EPYC, Intel Xeon).", "r²SCAN single point with a core hole, and its absorption at that density, in VASP, 2 runs (168 to 169 atoms): 1,476 to 1,842 s each on 16 vCPUs (Intel Xeon).", "r²SCAN single point with half a core hole, and its absorption at that density, in VASP, 2 runs (168 to 169 atoms): 2,257 to 2,606 s each on 16 vCPUs (AMD EPYC).", "LAK single point with a core hole, and its absorption at that density, in VASP, 2 runs (168 to 169 atoms): 1,614 to 1,673 s each on 16 vCPUs (AMD EPYC, Intel Xeon).", "LAK ground state, with core levels and field gradients, in VASP, 2 runs (168 to 169 atoms): 551 to 921 s each on 16 vCPUs (AMD EPYC)."]}